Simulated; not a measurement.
{"formula": "K3Ag2NpCl9", "space_group": "P-3m1", "property": "electric field gradients and quadrupole couplings", "method": {"name": "r²SCAN+U (U = 1 eV on Np)", "program": "dft", "known_error": "In our tests on 74 crystals, none a known magnet or with a U, 83 quadrupole couplings lay typically 10% from the measured ones, but small ones can be far off, and in four salts with nearly degenerate d orbitals Fe's Mössbauer splittings were mostly 1.6 to 3 times too large."}, "notes": ["The gradients are for atoms at rest. Vzz is the tensor's principal value of largest size. A coupling is the size of eQVzz/h, for the isotope's tabulated quadrupole moment Q (Stone, IAEA, INDC(NDS)-0833, 2021). A site's number counts its element's sites in the structure's order.", "Spin–orbit coupling is left out, which can move the gradients at and beside Np. In our tests it moved some heavy elements' by next to nothing, and Bi's in Bi₂Se₃ by over half.", "The gradients are those of the magnetic state, whose order, uneven filling of the orbitals or slight distortion can give a site a gradient or an asymmetry that the structure's symmetry forbids. Where it makes a site's atoms differ, the largest is given. An NQR line leaves out the hyperfine field of that order, which would split it.", "The remaining notes are on the crystal's structure and ground state.", "The ground state's moments on neptunium are the spins alone, without the orbital moments that spin–orbit coupling brings. The real moments on neptunium, and their order, may be quite different, or they may vanish.", "r²SCAN+U can choose the wrong magnetic order, or give one to a crystal that really has none."], "caution": "The crystal's structure or ground state is in some doubt; see the notes after the results.", "structure": {"cell": {"a": 7.458, "c": 9.444}, "sites": [["K", "1a", 0, 0, 0], ["K", "2d", "1/3", "2/3", 0.2417], ["Ag", "2d", "1/3", "2/3", 0.8413], ["Np", "1b", 0, 0, 0.5], ["Cl", "3e", 0.5, 0, 0], ["Cl", "6i", 0.163, 0.837, 0.6644]], "relaxed_in": "r²SCAN+U (U = 1 eV on Np)", "starting_structure": "a calculated one from the Alexandria database"}, "values": {"sites": {"K1": {"Vzz_1e21_V_per_m2": 0.76, "asymmetry": 0.0, "isotope": "39K", "quadrupole_coupling_size_MHz": 1.1, "highest_NQR_line_MHz": 0.552}, "K2": {"Vzz_1e21_V_per_m2": -0.51, "asymmetry": 0.0, "isotope": "39K", "quadrupole_coupling_size_MHz": 0.749, "highest_NQR_line_MHz": 0.375}, "Ag": {"Vzz_1e21_V_per_m2": 0.95, "asymmetry": 0.06}, "Np": {"Vzz_1e21_V_per_m2": null}, "Cl1": {"Vzz_1e21_V_per_m2": 7.89, "asymmetry": 0.03, "Vzz_axis": "towards a neighbouring Ag", "isotope": "35Cl", "quadrupole_coupling_size_MHz": 15.6, "highest_NQR_line_MHz": 7.79}, "Cl2": {"Vzz_1e21_V_per_m2": 6.72, "asymmetry": 0.09, "Vzz_axis": "along its bonds to Ag and Np", "isotope": "35Cl", "quadrupole_coupling_size_MHz": 13.3, "highest_NQR_line_MHz": 6.64}}}, "ground_state": {"method": "r²SCAN+U", "program": "dft", "energy_above_hull_meV_per_atom": 54, "magnetic_order": "antiferromagnetic"}, "notes_on_the_results": {"notes": ["In 10²¹ V/m², Vzz comes out as −6.48 (asymmetry 0.02) at Np. That isn't given as a value, since the f shell may be partly filled, and this calculation can't be relied on for which of its orbitals are filled.", "By Löwdin's projections, Cl1's p orbital along the axis of Vzz holds 1.82 electrons, and the two across it 1.95 each on average; Cl2's p orbital along the axis of Vzz holds 1.72 electrons, and the two across it 1.87 each on average. These counts move charge from anions to cations, so they compare only between sites with like neighbours, and to about 0.03 electron. In our tests an imbalance of under 0.2 electron followed the gradient poorly.", "The remaining notes are on the crystal's structure and ground state.", "The spins lie 7.5 Å or more apart and hardly couple, so they would be paramagnetic at all but the lowest temperatures.", "The electrons with a U may settle in several states, and this is the lowest that a search found in this cell."]}, "run_times": {"this_property": ["r²SCAN+U single point with electric field gradients (30 atoms, 72 k-points, spin-polarised): 82 s on 16 vCPUs (Intel Xeon).", "r²SCAN+U single point (30 atoms, 72 k-points, spin-polarised): 2.7 min on 16 vCPUs (Intel Xeon).", "Together these used 65 vCPU-minutes."]}}